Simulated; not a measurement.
{"formula": "ScAg2Al", "space_group": "Fm-3m", "property": "dilute substitutional solute", "of": {"solute": "Mg"}, "method": {"name": "r²SCAN supercell, relaxed in a fixed cell and corrected for its strain", "program": "dft", "known_error": "In pure non-magnetic metals, plain r²SCAN missed 22 measured heats of solution by 0.13 eV on average and up to 0.5, 32 changes of volume by 0.6 Å³ and up to 3.8, with transition metals' the worst, and 18 bindings with a vacancy by 0.07 eV and up to 0.2, and all three heats at saturation were 0.3 to 0.7 eV too high; no compound was checked."}, "notes": ["One atom of Mg took the place of one of Al or Sc or Ag in a supercell of 48 atoms that repeats every 9.3 Å, and the atoms were relaxed in the fixed cell. Each of three unlike sites was calculated.", "Only the kinds of vacancy beside the solute were calculated, and the host's commonest may be another."], "structure": {"cell": {"a": 6.559}, "sites": [["Sc", "4a", 0, 0, 0], ["Ag", "8c", 0.25, 0.25, 0.25], ["Al", "4b", 0.5, 0.5, 0.5]], "relaxed_in": "r²SCAN", "starting_structure": "a measured one from the Crystallography Open Database"}, "values": {"replaces": "Al", "heat_of_solution_from_its_element_eV": -0.09, "chemical_potential_of_the_replaced_atom_for_that_heat_from_its_element_eV": -0.43, "heat_of_solution_at_saturation_eV": 0.27, "change_of_volume_Å3_per_solute_atom": 4.6, "strongest_binding_with_a_neighbouring_vacancy_eV": -0.09, "that_vacancy_is_of": "Ag"}, "ground_state": {"method": "r²SCAN", "program": "dft", "energy_above_hull_meV_per_atom": 0, "magnetic_order": "none"}, "notes_on_the_results": {"notes": ["Its heat of solution on Al is −0.09 eV, counted from hcp Mg (space group P6_3/mmc), so dissolving it gives off heat. That is for the growth of the host that favours the solute most, with a chemical potential, counted from the element at 0 K, of −0.43 eV for Al, in equilibrium with solid ScAg₂ from the Materials Project. The heat would be 0.02 eV on Sc and 0.26 eV on Ag, in the growth that favours each. So those differences needn't be site preferences. The Mg prefers the site of Al to that of Sc by 0.29 eV where the host is grown poorest in Al, the site of Sc to that of Al by 0.01 eV where it is poorest in Sc, and the site of Al to that of Ag by 0.35 eV where it is poorest in Ag. At saturation the heat on Al is 0.27 eV, with chemical potentials, counted from the elements at 0 K, of −0.36 eV for Mg and −0.43 eV for Al, in equilibrium with solid MgAg from the Materials Project, solid ScAg₂ from the Materials Project and solid Sc₂AgAl₃ from our own calculations. That heat depends on how stable solid Sc₂AgAl₃ really is, for which only a predicted structure was used. The higher the heat at saturation, the less dissolves.", "With the Mg on Al, relaxing moves the nearest atoms: 8 Ag by 0.04 Å outwards; 6 Sc by 0.02 Å outwards. The Mg stays on the site, and as nearest neighbours has 8 Ag at 2.88 Å and 6 Sc at 3.30 Å. By the cell's stress and the host's bulk modulus, each atom of Mg would swell the crystal by 4.6 Å³, or 26% of a mean atom's volume. This state has no moments, and no run started with one on the solute.", "On Sc the Mg would change the volume by −2.0 Å³, and has 8 Ag at 2.79 Å and 6 Al at 3.31 Å. On Ag it would change the volume by +3.2 Å³, and has 4 Al at 2.89 Å, 4 Sc at 2.92 Å and 6 Ag at 3.20 Å.", "Its binding energy with a vacancy of Ag at 2.84 Å is −0.09 eV, so they repel. There the Mg, which is on Al, moves 0.02 Å away from the empty site. With other neighbours it is −0.11 eV for Sc at 3.28 Å. Each is counted from the solute and the vacancy in cells of their own, with every cell corrected for its strain. A lone vacancy takes 0.68 eV on Ag and 0.69 eV on Sc, in the growth for which the heat of solution is given. In the cell that gives the binding of −0.09 eV, one Ag lies 5.4 Å away, about as far as the supercell reaches, yet its bond to one Ag, which is 4.6 Å from the defect, goes from 3.28 to 3.12 Å. So the distortion may be that of the defect and its copies together, and a lone one's may differ.", "No site between the atoms was calculated. Each cell was relaxed again after the Mg, or a lone vacancy's neighbour, had been pushed 0.3 Å off its place, so that no symmetry could hold it. That lowered the cell's energy by 0.25 eV for the lone vacancy of Sc, and the results above are for that form. A lower form may still have been missed. Zero-point motion and the entropy of vibrations are left out."]}, "run_times": {"this_property": ["Choice of a supercell: 2 s on 16 vCPUs (Intel Xeon).", "r²SCAN single point, 2 runs: 54 s (4 atoms, 2,304 k-points) and 62 s (47 atoms, 18 k-points, spin-polarised) on 4 vCPUs.", "r²SCAN single point, 17 runs: from 17 s (48 atoms, 18 k-points, spin-polarised) to 3.6 min (47 atoms, 192 k-points) on 16 vCPUs, summing to 19 min.", "r²SCAN relaxation in a fixed cell, 22 runs (18 k-points): from 13 s (48 atoms, 3 steps) to 1.8 min (47 atoms, 7 steps) on 16 vCPUs, summing to 13 min.", "Together these used 8.8 vCPU-hours.", "Its runs, timed or not, include those on the perfect crystal, but not any shared ones behind its elements' energies and its competing phases."]}}